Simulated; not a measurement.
{"formula": "CaAuAs", "space_group": "P6_3/mmc", "property": "plasma frequency and Fermi velocity", "method": {"name": "r²SCAN", "program": "The DFT code and BoltzTraP2 26.3.1", "known_error": "In our tests on 28 metals, its plasma frequencies missed the measured ones by 13% in the median and were mostly too high, most of all in the magnets Fe and FeSn, at 1.7 and 2.6 times the measured."}, "caution": "Some of these results are doubtful; see the notes after them.", "structure": {"cell": {"a": 4.41, "c": 7.968}, "sites": [["Ca", "2a", 0, 0, 0], ["Au", "2c", "1/3", "2/3", 0.25], ["As", "2d", "1/3", "2/3", 0.75]], "relaxed_in": "r²SCAN", "starting_structure": "a calculated one from the Materials Project"}, "values": {"plasma_frequency_eV": null, "rms_fermi_velocity_1e5_m_per_s": null, "resistivity_times_mean_free_path_1e-16_ohm_m2": null}, "ground_state": {"method": "r²SCAN", "program": "dft", "energy_above_hull_meV_per_atom": 0, "magnetic_order": "none"}, "notes_on_the_results": {"notes": ["BoltzTraP2 interpolated the bands from 1932 irreducible k-points. The sums over the Fermi surface are at 300 K, without spin–orbit coupling. The plasma frequency is Drude's, unscreened. All electrons are taken to have one mean free path λ, which isn't calculated. Correlations that make electrons heavier are left out. The figures below failed a check, so they are only a guide, and aren't given as values.", "The plasma frequency is 1.55 eV in the ab plane and 0.50 along c, with a root mean square of 1.29. The root-mean-square velocity is 6.79 × 10⁵ m/s.", "The resistivity times λ is 159 × 10⁻¹⁶ Ω m² in the ab plane and 876 along c, with a harmonic mean of 218.", "These figures aren't settled: between the two densest k-meshes that were used, the lowest, the middle and the highest plasma frequency differ by 0.02, 0.14 and 0.14 eV, and their root mean square by 9%.", "These figures fail our check of the slopes at some points, where the interpolated ones are about 11% too shallow."]}, "run_times": {"this_property": ["r²SCAN single point with band energies, 2 runs (6 atoms, 405 k-points): 6 s (bands at 64 k-points) and 8 s (bands at 135 k-points) on 4 vCPUs (AMD EPYC).", "r²SCAN single point with band energies, 7 runs (6 atoms, 405 k-points): from 7 s (bands at 320 k-points) to 23 s (bands at 1,932 k-points) on 16 vCPUs, summing to 98 s.", "BoltzTraP2, band interpolation and Boltzmann transport, 5 runs (6 atoms, 4 bands): from 4 s (64 irreducible k-points) to 30 s (1,932 irreducible k-points) on 4 vCPUs (Intel Xeon), summing to 51 s.", "Together these used 30 vCPU-minutes."]}}